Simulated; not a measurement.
{"film": "amorphous InGaZnO₄", "defect": "one H in an oxygen vacancy", "method": "Plane-wave PAW DFT in VASP 6.6.1, with the potentials In_d, Ga_d_GW, Zn, O and H, at 450 eV, in a periodic amorphous cell of about 72 metal atoms, made self-consistent at the one k-point (¼, ¼, ¼). Each run begins with a rough one in PBEsol, which in a charged cell gives a BRMIX warning, as it starts from neutral atoms. Every run is a single point at a structure that r²SCAN relaxed in our DFT code, in a cell that a learned potential had quenched. A defect's structure is a minimum from a search about one site. It needn't be the lowest there, nor its charge the stable one. The cell has one defect for about 100 O, and a uniform background cancels any charge. Its O are matched to the perfect film's by the least movement, which also names any vacant site, and a distance from the defect is from the nearest of that site and its H. r²SCAN and LAK are meta-GGAs, and HSE06 is a screened hybrid. A quadrupole coupling, as NMR sees it, is C_Q = eQV_zz/h, where V_zz is the largest principal value in size of the electric field gradient at the nucleus, with the atoms at rest and no spin. η is that tensor's asymmetry, from 0 to 1, and near 1 the sign of C_Q means little. Q is 2.85783 for ²H, −25.58 for ¹⁷O, 772 for ¹¹⁵In, 107 for ⁷¹Ga and 122 for ⁶⁷Zn, in mb (Pyykkö, Mol. Phys. 116, 1328, 2018), the last good to 8%. The cores are frozen, so their polarisation is left out. The atoms described are any H, any hydroxyl's O, the nearest metal to any H on metal and, where electrons are trapped, the nearby metal or pair of metals whose spheres gain most s electrons in r²SCAN. Beside an H, those must also match the metals that hold the electrons in our DFT code. If that leaves no O or no metal, the most changed one is added, which is that within 4 Å whose 1s level the defect moves most, up or down. In, Ga and Zn count as bonded to O within 2.65, 2.35 and 2.5 Å, and to H within 2.45, 2.2 and 2.25, and H to O within 1.3.", "film's_making": "The film is modelled by 8 cubic, periodic and stoichiometric cells of 168 atoms, with no surface and no hydrogen of their own. A learned potential cooled each from a melt, at 10 K/ps from 1,900 to 700 K, at no pressure. r²SCAN relaxed the cells to zero pressure, though a cube keeps a shear stress of about 1 GPa, and aged them: it put a vacancy (neutral, and +2) or a proton at each O, or a hydride beside each metal atom, relaxed, undid that and relaxed again, and kept any form that was over 0.04 eV lower with no O–O or metal–metal bond. A wider search can still find lower ones. A sputtered or ALD film isn't made so, and its structure may differ.", "known_errors": "Against PySCF's r²SCAN with all electrons in 11 small molecules, the gradients at In, Ga and Zn were on average 10 to 12% too small with the usual potentials, and 2 to 4% with semicore ones, which free the next s and p shells. With either they were about 4% too small at O, and 3% too large at H. In four cells of amorphous InGaZnO₄, semicore potentials raised In's by 10%, Ga's by 9% and Zn's by 4%. No value here is corrected for that. In five defects' cells with the usual potentials, a cutoff of 600 eV or four k-points moved an element's in r²SCAN by under 1% on average. No larger cell was tried, and no second code has repeated a film.", "lab_check": "Against seven measured couplings of Zn, Ga and O in crystalline oxides and hydroxides, r²SCAN's median miss was 20%, which misses our bar of 15%, LAK's 20% and HSE06's 18%. r²SCAN's were 20 to 26% too small at three Ga, 43% at the one Zn, and up to 17% too large at three O. With semicore potentials, which we tried afterwards, its median miss was 18%. We found none at In or H, or in a film.", "series": "Quadrupole couplings: single H atoms in oxygen vacancies in amorphous InGaZnO₄", "cell": {"name": "cell 7, site 140", "atoms_with_no_defect": "In24 Ga24 Zn24 O96", "side_Å": 12.85, "film's_density_g/cm³": 5.84}, "charge": "−1", "hydrogen_is": "H on metal", "metals_about_the_vacant_site_in_the_perfect_film": "In2Ga", "atoms_within_4_Å_of_the_defect_or_described_below,_by_their_numbers_in_this_cell,_xyz_in_Å": "the vacant site: 0.52 -0.16 0.12; H 167: 0.00 0.00 0.00; In 19: -0.56 -1.25 1.20; In 13: -0.55 1.58 -1.37; O 122: -1.61 2.02 0.37; O 143: 1.54 -2.08 1.75; O 150: -1.26 -2.46 -0.49; O 72: -0.87 0.20 -2.87; Ga 27: 3.22 -1.28 1.22; O 166: 3.43 -1.11 -0.67; O 153: 1.82 2.65 0.81; O 76: 1.35 2.17 -1.92; Ga 33: -3.06 0.86 0.37; O 102: 3.19 0.47 1.80; O 139: -0.46 -0.56 3.18; O 165: -2.85 -0.60 1.50; O 146: -3.08 -0.09 -1.23; O 158: 1.05 -2.30 -2.76; Ga 37: -2.78 -1.90 -1.39; Ga 32: 0.48 -0.77 -3.62; Ga 45: 3.63 2.07 0.79; O 125: -1.04 -3.21 2.00", "about_this_form": ["A wider search in r²SCAN has since found a lower form at this site and charge.", "In r²SCAN this form's highest filled level lies over the conduction edge or within 0.3 eV of it, so in a larger cell the band may take its electrons.", "Its H is bonded as at charge +1, and metals nearby trap the two further electrons. Except in Ga-rich films with no In, such forms nearly always lie over their site's form at +1 in HSE06, even with the Fermi level at the conduction edge."], "nuclei": [{"nucleus": "²H of atom 167", "is": "an H on metal", "neighbours_(and_how_many_O_each_metal_has)": "In at 1.82 Å (5 O), In at 2.16 Å (4 O); nearest O at 2.61 and 2.81 Å", "C_Q_MHz": {"r²SCAN": 0.059, "LAK": 0.062, "HSE06": 0.061}, "η": {"r²SCAN": 0.13, "LAK": 0.14, "HSE06": 0.13}}, {"nucleus": "¹⁷O of atom 166", "is": "the most changed O within 4 Å", "neighbours_(and_how_many_O_each_metal_has)": "Ga at 1.90 Å (3 O), In at 2.12 Å (5 O), In at 2.12 Å (5 O)", "from_the_defect_Å": 3.16, "in_the_perfect_film": "Ga at 1.85 Å (4 O), In at 2.11 Å (5 O), In at 2.13 Å (5 O)", "moved_from_there_Å": 0.06, "in_the_perfect_film_in_r²SCAN": {"C_Q_MHz": 5.21, "η": 0.3}, "C_Q_MHz": {"r²SCAN": 4.6, "LAK": 4.31, "HSE06": 5.0}, "η": {"r²SCAN": 0.65, "LAK": 0.65, "HSE06": 0.57}}, {"nucleus": "¹¹⁵In of atom 19", "is": "the nearest metal to an H on metal", "neighbours": "O at 2.11, 2.17, 2.20, 2.32 and 2.40 Å; H at 1.82 Å; nearest metal Ga at 3.04 Å", "from_the_defect_Å": 1.82, "in_the_perfect_film": "O at 2.08, 2.11, 2.13, 2.14, 2.29 and 2.45 Å; nearest metal Ga at 2.98 Å", "moved_from_there_Å": 0.24, "in_the_perfect_film_in_r²SCAN": {"C_Q_MHz": 311, "η": 0.28}, "C_Q_MHz": {"r²SCAN": 358, "LAK": 351, "HSE06": 370}, "η": {"r²SCAN": 0.61, "LAK": 0.61, "HSE06": 0.61}}, {"nucleus": "⁷¹Ga of atom 27", "is": "a metal with a share of the trapped electrons", "neighbours": "O at 1.85, 1.90 and 1.93 Å; nearest metal In at 2.91 Å", "from_the_defect_Å": 3.12, "in_the_perfect_film": "O at 1.82, 1.83, 1.85 and 1.91 Å; nearest metal In at 3.09 Å", "moved_from_there_Å": 1.32, "s_electrons_gained_in_r²SCAN": 0.13, "in_the_perfect_film_in_r²SCAN": {"C_Q_MHz": -15.8, "η": 0.94}, "C_Q_MHz": {"r²SCAN": 12.3, "LAK": 10.9, "HSE06": 11.8}, "η": {"r²SCAN": 0.57, "LAK": 0.73, "HSE06": 0.64}}], "other_atoms_within_4_Å": {"columns": "the atom (and its neighbours), its distance from the defect in Å, C_Q in MHz in the perfect film in r²SCAN, the same here in r²SCAN, LAK and HSE06, and η here in r²SCAN", "rows": ["In 13 (4 O and 1 H, was 4 O) 2.16 178 306 304 327 0.67", "O 122 (InGa2) 2.61 7.09 6.89 6.53 7.05 0.05", "O 143 (InGa2Zn) 2.71 4.33 3.35 3.10 3.40 0.72", "O 150 (InGa2) 2.81 3.84 3.52 3.34 3.66 0.92", "O 72 (InGaZn) 3.01 5.18 5.11 4.73 5.34 0.40", "O 153 (In2Ga) 3.17 3.98 4.33 3.97 4.48 0.04", "O 76 (In3) 3.19 4.79 5.08 -4.66 5.35 0.96", "Ga 33 (4 O) 3.20 -9.8 -12.7 -12.6 -13.1 0.45", "O 102 (InGa2) 3.22 5.18 4.78 4.43 5.08 0.41", "O 139 (In2Zn) 3.24 4.74 4.78 4.41 5.01 0.60", "O 165 (In2GaZn) 3.28 2.90 -2.91 -2.81 -3.01 0.92", "O 146 (Ga2Zn) 3.32 5.05 5.01 -4.72 5.18 0.97", "O 158 (InGaZn) 3.62 5.85 5.75 5.25 6.02 0.68", "Ga 37 (4 O) 3.65 -15.7 -14.7 -14.6 -15.3 0.63", "Ga 32 (4 O) 3.73 -12.5 -13.2 -13.2 -13.8 0.82", "Ga 45 (5 O) 3.89 15.4 17.9 17.9 18.6 0.34", "O 125 (InGaZn) 3.91 4.26 4.27 4.04 4.47 0.48"]}, "run_times": ["r²SCAN ground state, with core levels and field gradients, in VASP, 2 runs (168 atoms): 541 to 804 s each on 16 vCPUs (AMD EPYC).", "LAK ground state, with core levels and field gradients, in VASP (168 atoms): 989 s on 16 vCPUs (AMD EPYC).", "HSE06 ground state, with core levels and field gradients, in VASP (168 atoms): 3,526 s on 16 vCPUs (AMD EPYC)."]}